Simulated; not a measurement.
{"step": "SiH3OC(CH3)(CHC(CH3)(O))* → SiH2OC(CH3)(CHC(CH3)(O))* + H*", "face": "NiSi(010)", "about": "Part of a network of reactions for the thermal atomic layer deposition of NiSi on itself. The slab was cut from the crystal at rev-vdW-DF2's lattice (a = 5.156, b = 3.364, c = 5.600 Å), and is 6.7 Å thick, with its lowest 40% of atoms held and Ni and Si outermost. In rev-vdW-DF2 its surface energy is 16% above that of the lowest face that was tried, (111), at chemical potentials midway between those of the film's equilibria with its two neighbouring solids. In rev-vdW-DF2's tests of this slab with Cl, CO and an adatom, a finer k-mesh than the energies' moved an energy of adsorption by up to 0.01 eV (0.9%), a wider cell (where the site was the same) by 0.05 eV (3.9%), and more held layers by 0.03 eV (2.3%), where the percentages are of those energies' mean size. Large adsorbates in the wide cell also shift the top atoms sideways, by up to 0.5 Å, which those tests don't cover. ", "method": "Plane-wave PAW DFT in our DFT code. rev-vdW-DF2 made the structures and vibrations, from starts that learned potentials proposed, and r²SCAN+rVV10, optB88-vdW and RPBE are single points on those structures. optB88-vdW is close kin to rev-vdW-DF2, so their agreement shows little, and RPBE has no dispersion, so it binds large fragments too weakly. A star marks what is adsorbed. Each fragment is alone in its cell on a clean face, where a film that grows is crowded and rough. Energies are electronic, with no zero-point energy unless they say so. The slab is Ni40Si40, with its lowest 32 atoms held, in a cell of 1.16 nm² by 25 Å, with a dipole correction. Its k-mesh is 2×2 shifted for structures and 3×3 shifted for energies, which are extrapolated from a Gaussian smearing of 0.2 eV. Each energy had a search for lower electronic states. rev-vdW-DF2's also tested for a magnet, and the other methods have spin only where it found one. Wavenumbers are with the slab held still, so by the reduced mass the stretch of a bond to one of its atoms is too low, by up to about half where that atom is much the lighter. Reactants and products are each at their lowest found, and apart, from runs that aren't among those timed here. For a metal complex that any cycle doses, a whole silane, H2, O2, O3 and N2O, that is only among the forms in which it lands from the gas. Free molecules and solids were relaxed in rev-vdW-DF2 too, in cells and meshes of their own, and each method has one cutoff for them and the slab. Atoms count as bonded within 1.22 times the sum of their covalent radii plus 0.1 Å, and hollows of different stacking aren't told apart.", "search": "The learned potential PET-MAD began 18 scans and 40 guesses with the bonds half made, and refined the lowest, which it also tried at 24 other places. Another learned potential climbed from 32 copies of the lowest tops. DFT tried 3 of the lowest paths, and a lower one may exist. Moves between sites and conformers are taken to be faster than the step. One calculator jumped between all these structures, which is the likely cause of any warning on its trajectory's energy.", "known_errors": ["Against 15 barriers of small molecules on Ru, Rh, Ir and NiAl, derived from measurements (three are those of functionals that match molecular beams, one of them RPBE), the mean absolute error was 0.41 eV (46% of the mean size) in rev-vdW-DF2, 0.50 (55%) in r²SCAN+rVV10, 0.35 (39%) in optB88-vdW and 0.16 (18%) in RPBE. On average rev-vdW-DF2 put the 7 from the gas 0.56 eV (77%) too low, the 5 splittings on the surface 0.29 eV (31%) too low and the 3 recombinations 0.28 eV (22%) too high. In rev-vdW-DF2, 29 differences between them of over 0.2 eV (0.87 on average) were 58% off, and 86% had the right sign. So rev-vdW-DF2 missed our pass mark (0.2 eV and 25%, with differences under 50% off and 85% right in sign). RPBE met it. Trends between faces are barely tested. No measured case had a halogen, a precursor or a large ligand, or was on Mo or a silicide.", "A random 162 steps were searched again on PET-MAD alone, about three times as hard and from another seed. In rev-vdW-DF2 its top was over 0.1 eV lower (about 14% of a typical barrier) in 24, and that much higher in 11. Only 10 of the lower ones were converged saddles that lead to the products, and those were at most 0.5 eV lower.", "As a test of the program alone, VASP made r²SCAN+rVV10 single points on the same structures for 1099 steps of smaller fragments without spin. Its barriers differed from our DFT code's by a mean 0.004 eV (0.6% of their mean size), and by at most 0.03."], "outcome": "The top is a saddle that was converged on DFT's forces, with a negative curvature along its mode. DFT relaxations from its two sides gave the structures before and after it. Those could stop at 0.05 eV/Å, so either may be a shelf and no true minimum.", "top_above_the_reactants_eV": {"rev-vdW-DF2": 0.14, "r²SCAN+rVV10": 0.19, "optB88-vdW": 0.14, "RPBE": 0.15, "range": "0.05 eV, 32% of their mean size (0.05 eV without RPBE)"}, "top_above_the_free_molecule_eV": {"rev-vdW-DF2": -2.94, "r²SCAN+rVV10": -3.53, "optB88-vdW": -2.77, "RPBE": -0.87, "range": "2.66 eV, 105% of their mean size (0.76 eV without RPBE)", "signs": "agree"}, "reaction_energy_eV": {"rev-vdW-DF2": -0.67, "r²SCAN+rVV10": -0.74, "optB88-vdW": -0.66, "RPBE": -0.69, "range": "0.08 eV, 12% of their mean size (0.08 eV without RPBE)", "signs": "agree"}, "rates": {"about": "By transition-state theory, at kT/h over the highest in free energy of the top and the two sides, with no tunnelling, diffusion or count of equivalent paths. Where two fragments meet, a constant is per site, and is to be multiplied by both coverages. The adsorbate's atoms vibrate harmonically on a rigid slab, with imaginary modes and those under 50 cm⁻¹ raised to that, which understates the entropy of what is loosely bound.", "°C": [200, 300, 400], "forward": {"rev-vdW-DF2_zero_point_change_to_the_top_eV": -0.05, "rev-vdW-DF2_prefactor_over_the_top_at_300_°C_per_s": "9.2e+12", "log10_rate_constant_per_s": {"rev-vdW-DF2": [11.9, 12.2, 12.3], "r²SCAN+rVV10": [11.4, 11.7, 11.9], "optB88-vdW": [11.9, 12.2, 12.3], "RPBE": [11.9, 12.1, 12.3], "range": [0.5, 0.5, 0.4], "range_without_RPBE": [0.5, 0.5, 0.4]}}, "backward": {"rev-vdW-DF2_zero_point_change_to_the_top_eV": -0.07, "rev-vdW-DF2_prefactor_over_the_top_at_300_°C_per_s": "5.3e+12", "log10_rate_constant_per_s": {"rev-vdW-DF2": [4.8, 6.2, 7.2], "r²SCAN+rVV10": [3.5, 5.1, 6.2], "optB88-vdW": [4.9, 6.3, 7.3], "RPBE": [4.5, 5.9, 7.0], "range": [1.4, 1.2, 1.1], "range_without_RPBE": [1.4, 1.2, 1.1]}}, "from_the_gas": {"about": "Of an ideal gas that is trapped at every collision, and then either leaves or takes this step, on 15 sites a nm².", "collisions_per_site_and_s_at_10_Pa": [7100.0, 6400.0, 5900.0], "log10_chance_per_collision": {"rev-vdW-DF2": [0.0, 0.0, 0.0], "r²SCAN+rVV10": [0.0, 0.0, 0.0], "optB88-vdW": [0.0, 0.0, 0.0], "RPBE": [0.0, -0.4, -1.3], "range": [0.0, 0.4, 1.3], "range_without_RPBE": [0.0, 0.0, 0.0]}}}, "in_rev-vdW-DF2": {"apart": {"SiH3OC(CH3)(CHC(CH3)(O))*": "C to 1 Ni and 1 Si; O to 1 Si; C to 1 Si (×2); Si to 2 Ni and 1 Si; H to 1 Ni (×2)", "SiH2OC(CH3)(CHC(CH3)(O))*": "C to 1 Ni and 1 Si; O to 1 Si (×2); C to 1 Ni; C to 1 Si; Si to 2 Ni and 1 Si; H to 1 Ni", "H*": "H to 1 Si"}, "along_the_path": {"before": {"eV_against_the_top_on_the_structures_mesh": -0.15, "parting_Si15–H17_Å": 1.73, "bonded": "C to 1 Ni and 1 Si; O to 1 Si; C to 1 Si (×2); Si to 2 Ni and 1 Si; H to 1 Ni (×2)"}, "top": {"eV_against_the_top_on_the_structures_mesh": 0.0, "parting_Si15–H17_Å": 2.37, "bonded": "C to 1 Ni and 1 Si; O to 1 Si; C to 1 Si (×2); Si to 2 Ni and 1 Si; H to 1 Ni (×2)"}, "after": {"eV_against_the_top_on_the_structures_mesh": -0.11, "parting_Si15–H17_Å": 2.89, "bonded": "C to 1 Ni and 1 Si; O to 1 Si; C to 1 Si (×2); Si to 2 Ni and 1 Si; H to 2 Ni; H to 1 Ni"}}, "at_the_top": {"bonds_to_the_slab_Å": {"C5–Ni(s)": [2.07], "C5–Si(s)": [2.31], "O6–Si(s)": [1.67], "C7–Si(s)": [1.96], "C9–Si(s)": [1.97], "Si15–Ni(s)": [2.26, 2.37], "Si15–Si(s)": [2.75], "H17–Ni(s)": [1.52], "H18–Ni(s)": [1.64]}, "own_bonds_Å": {"C1–C5": 1.52, "C5–O6": 1.5, "C5–C7": 1.53, "C7–C9": 1.56, "C9–C10": 1.53, "C9–O14": 1.45, "O14–Si15": 1.68, "Si15–H16": 1.49, "Si15–H18": 1.65}, "bader_charge_e": -2.17, "bader_charges_e": {"C1": 0.03, "C5": 0.18, "O6": -1.28, "C7": -0.57, "C9": -0.12, "C10": 0.02, "O14": -1.29, "Si15": 2.14}, "work_function_eV": {"clean": 5.01, "with_it": 4.8}, "d_band_centre_of_the_bonded_atoms_when_clean_eV": -1.77, "largest_move_of_a_slab_atom_Å": 0.27, "wavenumbers_cm-1": "429i 128 144 165 202 206 227 235 247 269 281 312 327 374 409 442 451 523 541 547 623 648 685 719 732 782 832 887 939 982 991 1012 1052 1073 1095 1132 1250 1284 1334 1341 1356 1410 1415 1416 1433 1743 2164 2766 2844 2897 2948 2988 3002 3054", "structure_Å": "C1 0.00 0.00 2.83; H2 -0.64 -0.13 3.72; H3 0.60 0.90 2.97; H4 0.67 -0.87 2.76; C5 -0.88 0.09 1.60; O6 -1.66 -1.18 1.54; C7 -1.97 1.17 1.64; H8 -2.62 0.90 2.50; C9 -1.65 2.70 1.76; C10 -2.88 3.39 2.34; H11 -2.75 4.49 2.38; H12 -3.81 3.19 1.75; H13 -3.06 3.02 3.36; O14 -0.57 3.04 2.67; Si15 0.74 3.85 2.01; H16 1.50 4.38 3.18; H17 0.12 6.03 1.32; H18 1.77 2.64 1.56; Si(s) -1.05 -1.60 0.05; Ni(s) 0.42 0.11 -0.01; Si(s) -3.08 1.00 0.04; Si(s) -1.10 3.42 0.02; Ni(s) 0.48 5.12 0.15; Ni(s) 1.19 2.66 0.02"}}, "run_times": ["a search for a fragment's poses with the learned potential PET-MAD (98 atoms): 1,365 s on 16 vCPUs (Intel Xeon).", "a search for a step's saddles with the learned potential PET-MAD (98 atoms): 802 s on 16 vCPUs (Intel Xeon).", "rev-vdW-DF2 search for a saddle and its ends in our DFT code, with the learned potential PET-MAD choosing the steps, 2 runs (98 atoms): 480 to 730 s each on 16 vCPUs (AMD EPYC, Intel Xeon).", "rev-vdW-DF2 relaxation of a slab in our DFT code (80 atoms): 40 s on 16 vCPUs (Intel Xeon).", "rev-vdW-DF2 single point on a slab in our DFT code, with a search for lower electronic states, 3 runs (80 to 98 atoms): 38 to 933 s each on 16 vCPUs (Intel Xeon).", "r²SCAN+rVV10 single point on a slab in our DFT code, with a search for lower electronic states, 2 runs (80 to 98 atoms): 216 to 477 s each on 16 vCPUs (AMD EPYC, Intel Xeon).", "optB88-vdW single point on a slab in our DFT code, with a search for lower electronic states, 2 runs (80 to 98 atoms): 35 to 126 s each on 16 vCPUs (AMD EPYC, Intel Xeon).", "RPBE single point on a slab in our DFT code, with a search for lower electronic states, 2 runs (80 to 98 atoms): 28 to 62 s each on 16 vCPUs (AMD EPYC, Intel Xeon).", "searches for saddles and their ends with a learned potential, and not DFT (98 atoms): 24 s on one shared H100.", "rev-vdW-DF2 force constants of an adsorbate by finite differences in our DFT code, 3 runs (98 atoms): 480 to 656 s each on 16 vCPUs (AMD EPYC)."]}